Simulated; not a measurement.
{"formula": "CsSrAs", "space_group": "Pnma", "property": "relaxed structure and formation energy", "method": {"name": "r²SCAN+rVV10", "program": "dft"}, "notes": ["A learned potential took the relaxation's first steps, and DFT finished it. No distortion of lower symmetry was looked for, except any that an order of spins or orbitals brings, so the crystal may be unstable against one.", "The hull is built from a list of measured and predicted phases of these elements, in the same method. Most of those were relaxed by a learned potential and then loosely by DFT, which in a few left the potential's cell as it was.", "The formation energy is relative to bcc Cs, fcc Sr (ferromagnetic in r²SCAN+rVV10, unlike the real metal; the moments lower that metal by about 8 meV per Sr atom) and grey As.", "The gap in r²SCAN+rVV10 is typically 20 to 30% too narrow, by our tests."], "values": {"formation_energy_eV_per_atom": -1.01, "energy_above_hull_meV_per_atom": 10, "cohesive_energy_eV_per_atom": 2.94, "band_gap_eV": 1.88, "gap_is_direct": false, "least_direct_gap_eV": 1.9, "density_g_per_cm3": 4.44, "volume_Å3_per_atom": 36.83, "magnetic_order": "none", "dimensions_of_bonding": 3, "is_polar": false, "nearest_neighbours_Å": {"Sr–As": 3.14, "Cs–As": 3.69}, "neighbours": {"Cs": "5 As (1 at 3.69, 2 at 3.77 and 2 at 4.06 Å), 4 Sr (2 at 3.84, 1 at 3.95 and 1 at 3.97 Å) and 2 Cs at 3.84 Å [1 more As at 4.38 Å]", "Sr": "4 As (1 at 3.14, 1 at 3.15 and 2 at 3.18 Å) [SrAs₄ tetrahedron, angles 99 to 115°]", "As": "4 Sr (1 at 3.14, 1 at 3.15 and 2 at 3.18 Å) and 5 Cs (1 at 3.69, 2 at 3.77 and 2 at 4.06 Å)"}, "lowest_mixture_of_other_formulas": [{"formula": "Sr3As2", "space_group": "Pnma", "share_of_atoms": 0.556, "formation_energy_eV_per_atom": -1.357, "structure_is_by_analogy": true}, {"formula": "Cs3As", "space_group": "P6_3cm", "share_of_atoms": 0.444, "formation_energy_eV_per_atom": -0.464, "structure_is_from": "the Materials Project"}], "energy_above_that_mixture_meV_per_atom": -50}, "structure": {"cell": {"a": 9.372, "b": 5.366, "c": 8.788}, "sites": [["Cs", "4c", 0.0082, 0.25, 0.156], ["Sr", "4c", 0.1472, 0.25, 0.5798], ["As", "4c", 0.3138, 0.25, 0.8907]], "relaxed_in": "r²SCAN+rVV10", "before_relaxation": {"source": "a calculated one from the Alexandria database", "space_group": "Pnma", "cell": {"a": 9.46, "b": 5.416, "c": 9.011}, "sites": [["Cs", "4c", 0.0148, 0.25, 0.1592], ["Sr", "4c", 0.146, 0.25, 0.5802], ["As", "4c", 0.3125, 0.25, 0.8915]]}}, "notes_on_the_results": {"notes": ["Through its 4 As, Sr shares edges with 2 Sr, and corners with 8 Sr (Sr–As–Sr 115 to 125°). That count leaves out Cs.", "The crystal lies 10 meV per atom above another structure of this formula, one from OQMD in space group P4/nmm. That structure has a formation energy of −1.020 eV per atom and 41.0 Å³ per atom, and is listed with 6 atoms in its primitive cell. On its own mesh of k-points, that structure's gap is 1.5 eV in r²SCAN+rVV10.", "No moments survive from a start with parallel spins.", "The band gap is indirect, from the zone-boundary point k = (0, 0.5, 0) to Γ. The least direct gap lies at Γ. Here k is in the reciprocal axes of the conventional cell."], "on_the_method": {"known_error": "On compounds with a large volume per atom in our tests, it missed measured formation enthalpies by 0.06 eV per atom and volumes by 1.7% on average. Its competing phases and elements may have used any of our builds. Put on one zero, their energies agreed within 0.13 meV per atom in nine of ten, but about one magnetic run in fifty ended in another state."}}, "run_times": {"relaxation_and_ground_state": ["The learned potential PET-MAD, first guess at the structure, which DFT may not use (12 atoms): 15 s on 4 vCPUs (AMD EPYC).", "r²SCAN+rVV10 single point (12 atoms, 24 k-points, spin-polarised): 29 s on 4 vCPUs (Intel Xeon).", "r²SCAN+rVV10 relaxation, 2 runs (12 atoms): 12 s (24 k-points, 5 steps) and 17 s (90 k-points, 2 steps) on 16 vCPUs (Intel Xeon).", "r²SCAN+rVV10 single point with band energies (12 atoms, 24 k-points, bands at 36 k-points): 6 s on 16 vCPUs (Intel Xeon).", "r²SCAN+rVV10 single point with band energies (12 atoms, 24 k-points, bands at 8 k-points): 19 s on 4 vCPUs (Intel Xeon).", "Together these used 14 vCPU-minutes."]}}